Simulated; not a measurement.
{"formula": "NaTlMoBr6", "space_group": "P-31c", "property": "magnetic ground state among collinear orders", "method": {"name": "r²SCAN+U+rVV10 (U = 2.7 eV on Mo)", "program": "dft", "known_error": "On oxides and halides with a U in our tests, it told rightly whether a magnet has a net moment or is an antiferromagnet in 158 of 184, missed measured ordered moments by 0.3 μB on average, and gave an order to 10 of 11 that really have none. Its competing phases and elements may have used any of our builds. Put on one zero, their energies agreed within 0.13 meV per atom in nine of ten, but about one magnetic run in fifty ended in another state."}, "notes": ["The moments are spins alone, and a site's is that within a sphere whose radius is about 0.4 of its atom's shortest bond. That holds only a third to three quarters of a 4d or 5d ion's spin.", "The values with spin–orbit coupling rest on a further run, with no atom moved and the spins started along c. All the others leave it out."], "caution": "Some of these results are doubtful; see the notes after them.", "values": {"magnetic_order": "antiferromagnetic", "kind_of_order_is_decided_in_this_method": true, "net_moment_μB_per_formula_unit": 0.0, "site_moments_μB": {"Tl": [0.21, -0.21], "Mo": [2.23, -2.23], "Br": [0.07, -0.07]}, "with_spin_orbit": {"sizes_of_spin_moments_μB": {"Tl": 0.21, "Mo": 2.23}}, "without_it_on_the_same_k_points": {"sizes_of_spin_moments_μB": {"Tl": 0.21, "Mo": 2.23}}, "list_of_orders": [{"order": "the ground state's order (spins opposed in none of the Mo–Mo pairs at 7.20 Å and all at 7.36 Å)", "energy_meV_per_magnetic_atom": -7.9}, {"order": "spins opposed in none of the Mo–Mo pairs at 7.20 Å and half at 7.36 Å", "energy_meV_per_magnetic_atom": -4.4}, {"order": "parallel spins", "energy_meV_per_magnetic_atom": 0}, {"order": "spins opposed in 2/3 of the Mo–Mo pairs at 7.20 Å and 2/3 at 7.36 Å", "energy_meV_per_magnetic_atom": 106}]}, "structure": {"cell": {"a": 7.194, "c": 12.134}, "sites": [["Na", "2c", "1/3", "2/3", 0.25], ["Tl", "2a", 0, 0, 0.25], ["Mo", "2d", "2/3", "1/3", 0.25], ["Br", "12i", 0.0358, 0.3731, 0.6242]], "relaxed_in": "r²SCAN+U+rVV10 (U = 2.7 eV on Mo)", "starting_structure": "a calculated one from the Alexandria database"}, "ground_state": {"method": "r²SCAN+U+rVV10", "program": "dft", "energy_above_hull_meV_per_atom": 26}, "notes_on_the_results": {"notes": ["By their coarse meshes of k-points, the list's energies can be several meV off.", "The crystal's relaxation moved far from the starting structure.", "Spins are parallel out to 7.19 Å, and opposed in all of the Mo–Mo pairs at 7.35 Å and in all at 10.29 Å. The spins form alternating (001) layers, 6.1 Å apart. With its spins parallel, the net moment is 2.00 μB per formula unit, which counts the spin outside the spheres too.", "This is the lowest state found from 12 collinear starts. The list's distances and energies, per Mo, are from rougher runs with fewer k-points, on the structure relaxed from parallel spins. With the two compared states relaxed and with the full k-points, this state lies 8.1 meV per Mo below parallel spins. The list leaves out further states, from +108 up.", "A run that starts from free atoms' orbitals, with high parallel spins, ends instead in a metal. That lies 10 meV per atom above the lowest state that a search of the orbitals finds, with both on a starting guess that a learned potential had relaxed and DFT hadn't.", "The gap in r²SCAN+U+rVV10 may be too narrow, but a U on Mo or W can also open a gap in a crystal that is really a metal."]}}